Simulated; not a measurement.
{"formula": "CaLa12Co6", "space_group": "Im-3", "property": "relaxed structure and formation energy", "method": {"name": "r²SCAN", "program": "dft", "known_error": "On magnetic metals in our tests, it missed measured formation enthalpies by 0.08 eV per atom and volumes by 2% on average. Its competing phases and elements may have used any of our builds. Put on one zero, their energies agreed within 0.13 meV per atom in nine of ten, but about one magnetic run in fifty ended in another state."}, "notes": ["A learned potential took the relaxation's first steps, and DFT finished it. No distortion of lower symmetry was looked for, except any that an order of spins or orbitals brings, so the crystal may be unstable against one.", "The hull is built from a list of measured and predicted phases of these elements, in the same method. Most of those were relaxed by a learned potential and then loosely by DFT, which in a few left the potential's cell as it was.", "In our tests the cohesive energies of 22 transition metals missed by 0.4 eV per atom on average, and a compound carries its elements' errors in proportion.", "The states at the Fermi level are averaged over about 0.1 eV.", "Our list of phases has no other structure of this formula, so none was compared.", "r²SCAN puts the magnetic metals Cr, Fe and Co too low in energy beside many of their compounds, so one that has been made can seem unstable, most of all where that element is among its competing phases. In our tests, the formation energies of CoSb, Co₂P, Zr₂Co, HfCo₂, FeGe, FeSi and Cr₃Si lay about 0.1 to 0.2 eV per atom above measured ones, but those of Pt's alloys with Cr or Fe (CrPt₃, FePt, FePt₃ and Fe₃Pt) lay about as far below.", "r²SCAN can give a metal moments that are too large, or that the real one lacks, and can choose the wrong order."], "caution": "Some of these results are doubtful; see the notes after them.", "values": {"formation_energy_eV_per_atom": 0.019, "energy_above_hull_meV_per_atom": 74, "cohesive_energy_eV_per_atom": 4.07, "band_gap_eV": 0.0, "states_at_fermi_level_per_eV_per_atom": 0.84, "unenhanced_sommerfeld_coefficient_mJ_per_K2_per_mol_of_atoms": 1.98, "density_g_per_cm3": 6.17, "volume_Å3_per_atom": 29.19, "magnetic_order": "ferrimagnetic", "kind_of_order_is_decided_in_this_method": true, "net_moment_μB_per_formula_unit": 0.58, "dimensions_of_bonding": 3, "is_polar": false, "nearest_neighbours_Å": {"Co–Co": 2.27, "La–Co": 2.74, "Ca–La": 3.88}, "neighbours": {"Ca": "12 La at 3.88 Å [icosahedron]", "La": "3 Co (1 at 2.74 and 2 at 3.00 Å), 5 La (4 at 3.65 and 1 at 3.75 Å) and 1 Ca at 3.88 Å [1 more Co at 3.80 Å]", "Co": "1 Co at 2.27 Å and 6 La (2 at 2.74 and 4 at 3.00 Å)"}, "lowest_mixture_of_other_formulas": [{"formula": "La4Co", "space_group": "I4_1/amd", "share_of_atoms": 0.526, "formation_energy_eV_per_atom": -0.05, "structure_is_from": "Alexandria"}, {"formula": "LaCo", "space_group": "P6_3/mmc", "share_of_atoms": 0.421, "formation_energy_eV_per_atom": -0.07, "structure_is_from": "our own calculations"}, {"formula": "Ca", "share_of_atoms": 0.053}], "energy_above_that_mixture_meV_per_atom": 74}, "structure": {"cell": {"a": 10.351}, "sites": [["Ca", "2a", 0, 0, 0], ["La", "24g", 0, 0.1979, 0.3187], ["Co", "12e", 0.1098, 0, 0.5]], "relaxed_in": "r²SCAN", "before_relaxation": {"source": "a calculated one from the Alexandria database", "space_group": "Im-3", "cell": {"a": 10.294}, "sites": [["Ca", "2a", 0, 0, 0], ["La", "24g", 0, 0.1957, 0.3184], ["Co", "12e", 0.1167, 0, 0.5]]}}, "notes_on_the_results": {"notes": ["The formation energy is relative to fcc Ca, double hcp La and ferromagnetic fcc Co (lower in r²SCAN than its usual form).", "The relaxed crystal is itself among the listed phases, one from Alexandria.", "A non-collinear magnetic order, of which none was calculated, is likely to be lower.", "In its magnetic order, a distortion strains the crystal by up to 0.3%, which is averaged out in the structure that is given."]}, "run_times": {"relaxation_and_ground_state": ["The learned potential PET-OMat, first guess at the structure, which DFT may not use (19 atoms): 9 s on 4 vCPUs (AMD EPYC).", "r²SCAN single point, 2 runs (19 atoms): 16 s (5×5×5 k-mesh, light settings) and 26 s (3×3×3 k-mesh, spin-polarised) on 4 vCPUs.", "r²SCAN single point, 13 runs (spin-polarised): from 15 s (19 atoms, 5×5×5 k-mesh, light settings) to 2.7 min (38 atoms, 108 k-points) on 16 vCPUs, summing to 13 min.", "r²SCAN relaxation, 2 runs (19 atoms, spin-polarised): 44 s (5×5×5 k-mesh, 5 steps) and 2.0 min (6×6×6 k-mesh, 4 steps) on 16 vCPUs.", "r²SCAN single point, 3 runs (19 atoms, 5×5×5 k-mesh, spin-polarised, light settings): 3.2 to 4.2 min each on 16 vCPUs (AMD EPYC), summing to 11 min.", "r²SCAN single point with band energies (19 atoms, 6×6×6 k-mesh, bands at 107 k-points, spin-polarised): 2.6 min on 16 vCPUs (AMD EPYC).", "Together these used 7.9 vCPU-hours."]}}